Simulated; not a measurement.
{"formula": "RbI", "space_group": "Fm-3m", "property": "sound speeds, the Debye temperature, and rough estimates of the thermal conductivity", "method": {"name": "Christoffel's equation for sound, starting from the crystal as relaxed in BLYP", "program": "dft", "run_in": "BLYP", "by_quantity": ["Debye temperature, longitudinal speed of sound, transverse speed of sound: BLYP, from the elastic constants"], "in_general": "The elastic constants, from strained cells in the ground state's own method, give the speeds and the Debye temperature. Cahill's model gives the conductivity of a glass, and Slack's formula a rough one for the crystal, with no scattering calculated and the anharmonicity guessed from Poisson's ratio. In our test on 51 measured crystals, with r²SCAN's elastic constants, Slack's was typically off by a factor of 2.6, either way. The ground state's own program gives the stresses. Our own scripts fit the elastic constants to them, and apply the published formulas."}, "structure": {"cell": {"a": 7.66}, "sites": [["Rb", "4a", 0, 0, 0], ["I", "4b", 0.5, 0.5, 0.5]], "relaxed_in": "BLYP", "starting_structure": "a measured one from the Crystallography Open Database"}, "values": {"longitudinal_sound_speed_of_a_polycrystal_in_km/s": 2.11, "shear_sound_speed_of_a_polycrystal_in_km/s": 1.2, "Debye_mean_of_the_sound_speeds_in_km/s": 1.31, "highest_sound_speed_in_any_direction_in_km/s": 2.37, "lowest_sound_speed_in_any_direction_in_km/s": 1.02, "acoustic_impedance_of_a_polycrystal_in_MRayl": 6.6, "Debye_temperature_from_the_elastic_constants_in_K": 102, "least_lattice_thermal_conductivity_at_300_K_by_Cahill's_model_in_W/(m_K)": 0.17, "lattice_thermal_conductivity_at_300_K_by_Slack's_formula_in_W/(m_K)": 1.2}, "notes_on_the_results": {"notes": ["Sound, from the elastic constants by the DFT code's BLYP: in a polycrystal 2.11 km/s lengthwise and 1.20 in shear, from a bulk modulus of 8.0 GPa, a shear modulus of 4.5 GPa and a density of 3.14 g/cm³. Its acoustic impedance is 6.6 MRayl.", "The three waves' speeds in km/s are 2.37, 1.02 and 1.02 along a. Over all directions they range from 1.02 to 2.37.", "Debye temperature: 102 K, from a mean speed of 1.31 km/s, which is over the single crystal's directions and weights the slowest waves most.", "Cahill's model gives 0.17 W/(m K) at 300 K for the conductivity that its lattice would have as a glass, which is roughly the least that it could have.", "Slack's formula gives 1.2 W/(m K) at 300 K, for 2 atoms in the primitive cell and a Grüneisen parameter of 1.56, which is only guessed from Poisson's ratio, 0.26. No scattering of phonons was calculated."]}, "run_times": {"this_calculation": ["BLYP relaxation in a fixed cell for the elastic constants, 2 runs (2 atoms, 6×6×6 k-mesh, 1 step): 5 s each on 4 vCPUs (Intel Xeon)."]}}